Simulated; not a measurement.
{"formula": "Ba3ZnTiWO9", "space_group": "P6_3mc", "property": "second-order optical susceptibility", "method": {"name": "r²SCAN perturbation theory to third order, for the electrons at low frequency with the ions held", "program": "The DFT code, with our own scripts for the figures over directions", "known_error": "In our tests on 17 crystals with gaps over 1.5 eV in r²SCAN, a main entry was typically 15% from the one measured with infrared light and at worst 3 times it, in NaNO₂, and small entries were far rougher."}, "notes": ["The response has local fields but no excitons, and keeps r²SCAN's own gap, which is about 3.4 eV on its k-mesh, though a mesh can miss the band edges.", "d is half of χ⁽²⁾, in Voigt's notation with x along a and z along c. Symmetry, and Kleinman's at low frequency, gives the entries that aren't listed, and all change sign in the inverted crystal.", "A powder's d is Kurtz and Perry's root mean square over orientations, which ignores phase matching. The largest d is a size, without its sign.", "Miller's ratio is the powder's d over the cube of the mean linear susceptibility.", "r²SCAN can make the gap of an oxide of Zn far too narrow and the electrons' response too large, as in our tests it made ZnO's d₃₃ three times what Zu et al. (arXiv:2304.14532) measured.", "The values leave out spin–orbit coupling.", "The remaining notes are on the crystal's structure and ground state.", "In a wide-gap oxide of Ti, V, Nb, Ta, Mo or W, the gap in r²SCAN is typically 0 to 15% below the measured edge of absorption, by our tests."], "values": {"powder_d_pm_per_V": 1.1, "largest_d_with_pump_and_harmonic_polarised_alike_pm_per_V": 1.94, "light_polarised_for_that_d": "along c", "d_pm_per_V": {"d33": -1.94, "d31": 1.04}, "refractive_indices_for_light_polarised": {"across c": 2.08, "along c": 2.105}, "miller_ratio_pm_per_V": 0.029}, "structure": {"cell": {"a": 5.81, "c": 14.192}, "sites": [["Ba", "2a", 0, 0, 0], ["Ba", "2b", "1/3", "2/3", 0.1476], ["Ba", "2b", "1/3", "2/3", 0.8382], ["Zn", "2a", 0, 0, 0.2413], ["Ti", "2b", "1/3", "2/3", 0.6022], ["W", "2b", "1/3", "2/3", 0.4017], ["O", "6c", 0.1717, 0.8283, 0.662], ["O", "6c", 0.1741, 0.8259, 0.3329], ["O", "6c", 0.4823, 0.5177, 0.4925]], "relaxed_in": "r²SCAN", "starting_structure": "a calculated one from the Materials Project"}, "ground_state": {"method": "r²SCAN", "program": "dft", "energy_above_hull_meV_per_atom": 9, "magnetic_order": "none"}, "run_times": {"this_property": ["r²SCAN DFPT Raman tensors and χ⁽²⁾ with their ground state (30 atoms, 18 k-points, 32-point k-mesh for the density and further k-points of its own for the field's response): 6.7 min on 16 vCPUs (Intel Xeon)."]}}